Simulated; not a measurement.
{"formula": "CrTeSe4", "space_group": "P2/m", "property": "relaxed structure and formation energy", "method": {"name": "r²SCAN+rVV10", "program": "dft", "known_error": "On layered crystals in our tests, it missed measured formation enthalpies by 0.08 eV per atom and volumes by 1.9% on average. Its competing phases and elements may have used any of our builds. Put on one zero, their energies agreed within 0.13 meV per atom in nine of ten, but about one magnetic run in fifty ended in another state."}, "notes": ["A learned potential took the relaxation's first steps, and DFT finished it. No distortion of lower symmetry was looked for, except any that an order of spins or orbitals brings, so the crystal may be unstable against one.", "The values with spin–orbit coupling rest on a further run, with no atom moved and the spins started along c. All the others leave it out.", "The hull is built from a list of measured and predicted phases of these elements, in the same method. Most of those were relaxed by a learned potential and then loosely by DFT, which in a few left the potential's cell as it was.", "In our tests the cohesive energies of 22 transition metals missed by 0.4 eV per atom on average, and a compound carries its elements' errors in proportion.", "The states at the Fermi level are averaged over about 0.1 eV.", "A label such as Se1 counts that element's sites, in the structure's order.", "Our list of phases has no other structure of this formula, so none was compared.", "Without a U, r²SCAN+rVV10 can turn an insulating sulfide or selenide with moments into a metal, as r²SCAN did GaV₄S₈ in our tests, though most such metals had no gap in HSE06 either.", "r²SCAN+rVV10 can give a metal moments that are too large, or that the real one lacks, and can choose the wrong order."], "caution": "Some of these results are doubtful; see the notes after them.", "values": {"formation_energy_eV_per_atom": -0.341, "energy_above_hull_meV_per_atom": 13, "cohesive_energy_eV_per_atom": 3.18, "band_gap_eV": 0.0, "states_at_fermi_level_per_eV_per_atom": 0.27, "unenhanced_sommerfeld_coefficient_mJ_per_K2_per_mol_of_atoms": 0.63, "density_g_per_cm3": 5.73, "volume_Å3_per_atom": 23.92, "magnetic_order": "ferromagnetic", "kind_of_order_is_decided_in_this_method": false, "net_moment_μB_per_formula_unit": 2.17, "formation_energy_with_spin_orbit_eV_per_atom": -0.336, "band_gap_with_spin_orbit_eV": 0.0, "states_at_fermi_level_with_spin_orbit_per_eV_per_atom": 0.26, "dimensions_of_bonding": 2, "is_polar": false, "nearest_neighbours_Å": {"Cr–Se": 2.52, "Te–Se": 2.72}, "neighbours": {"Cr": "6 Se (2 at 2.52 and 4 at 2.54 Å) [CrSe₆ octahedron, angles 86 to 94°]", "Te": "6 Se (2 at 2.72 and 4 at 2.74 Å) [TeSe₆ octahedron, angles 84 to 96°]", "Se1": "1 Cr at 2.52 Å and 2 Te at 2.74 Å", "Se2": "2 Cr at 2.54 Å and 1 Te at 2.72 Å"}, "shortest_distances_of_other_pairs_Å": {"Cr–Cr": 3.73}, "lowest_mixture_of_other_formulas": [{"formula": "TeSe2", "space_group": "C2", "share_of_atoms": 0.5, "formation_energy_eV_per_atom": -0.014, "structure_is_from": "the Materials Project"}, {"formula": "Cr2Se3", "space_group": "R-3", "share_of_atoms": 0.417, "formation_energy_eV_per_atom": -0.834, "structure_is_from": "the Materials Project"}, {"formula": "Se", "share_of_atoms": 0.083}], "energy_above_that_mixture_meV_per_atom": 13}, "structure": {"cell": {"a": 5.856, "b": 3.732, "c": 6.569, "beta": 91.85}, "sites": [["Cr", "1a", 0, 0, 0], ["Te", "1f", 0, 0.5, 0.5], ["Se", "2m", 0.2635, 0, 0.3108], ["Se", "2n", 0.2446, 0.5, 0.8597]], "relaxed_in": "r²SCAN+rVV10", "before_relaxation": {"source": "a calculated one from the Alexandria database", "space_group": "P2/m", "cell": {"a": 6.436, "b": 3.762, "c": 6.613, "beta": 91.9}, "sites": [["Cr", "1a", 0, 0, 0], ["Te", "1f", 0, 0.5, 0.5], ["Se", "2m", 0.2398, 0, 0.308], ["Se", "2n", 0.2209, 0.5, 0.8618]]}}, "notes_on_the_results": {"notes": ["Through its 6 Se, Cr shares edges with 2 Cr and 4 Te. Through its 6 Se, Te shares edges with 4 Cr and 2 Te.", "The strongest bonds, judged by their lengths, form layers, and the shortest contact between those is Se–Se at 3.46 Å.", "The formation energy is relative to antiferromagnetic bcc Cr, trigonal Te and trigonal Se.", "The magnetic order is undecided, since the lowest states are too close to rank with confidence.", "Its electrons could fill whole bands, but these overlap the next by at least 0.70 eV."]}, "run_times": {"relaxation_and_ground_state": ["The learned potential PET-OMat, first guess at the structure, which DFT may not use (6 atoms): 7 s on 4 vCPUs (AMD EPYC).", "r²SCAN+rVV10 single point, 2 runs (6 atoms): 11 s (54 k-points, spin-polarised) and 14 s (320 k-points, light settings) on 4 vCPUs (AMD EPYC).", "r²SCAN+rVV10 single point, 20 runs (spin-polarised, light settings): from 7 s (6 atoms, 294 k-points) to 21 s (24 atoms, 90 k-points) on 16 vCPUs (AMD EPYC), summing to 3.7 min.", "r²SCAN+rVV10 relaxation, 7 runs (spin-polarised): from 21 s (6 atoms, 280 k-points, 6 steps) to 2.0 min (24 atoms, 176 k-points, 5 steps) on 16 vCPUs (AMD EPYC), summing to 4.8 min.", "r²SCAN+rVV10 single point with band energies (6 atoms, 704 k-points, bands at 395 k-points, spin-polarised): 26 s on 16 vCPUs (AMD EPYC).", "r²SCAN+rVV10 single point with density of states (6 atoms, 144 k-points, 1,152-point k-mesh for the density of states, spin-polarised): 17 s on 16 vCPUs (AMD EPYC).", "r²SCAN+rVV10+SOC single point with density of states (6 atoms, 144 k-points, 1,152-point k-mesh for the density of states): 1.7 min on 16 vCPUs (AMD EPYC).", "Together these used 3.0 vCPU-hours."]}}